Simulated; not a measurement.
{"formula": "CaYMg2", "space_group": "P4/mmm", "property": "orbital make-up of the electronic states", "method": {"name": "r²SCAN, with Löwdin's projections of the states", "program": "our DFT code", "known_error": "In our tests on 61 crystals, our DFT code and VASP agreed within 0.05 eV on a centre and 1 point on a share nine times in ten, but another choice of orbitals often changes a share by 10 to 60% of itself, and typically moves a centre by 0.1 eV, or by 0.3 for an early metal's d and 0.7 for a metal's p."}, "notes": ["Our DFT code projects the states on free atoms' orbitals, made orthogonal by Löwdin's method, and our own script averages over energy, so counts and shares are approximate.", "A shell's centre is the mean energy of the middle 80% of its filled states, over all its element's atoms, and its marks are the means around their 10% and 90% points. Its count includes its share of the bonds, so a formally empty shell has one too.", "Energies are from the Fermi level, and states are counted down to −17 eV. A shell may have gaps between its marks, so its centre is a mean and needn't be a level. Weight in a distant band can pull a mark far out, and the centre too.", "Densities of states are of both spins, and are converged to about 5%, except beside narrow peaks and in dips. Those at the Fermi level are averaged over about 0.1 eV, so beside a steep edge they take in its tail.", "The rest of the states lies in shells that aren't named, such as most elements' outer s, or in no orbital, as between the atoms. Most metals' empty p shells aren't projected on, so their neighbours' counts and shares take in part of that weight.", "The empty d shell of Ca is projected on for the shares, and not for the counts.", "The d shells of Ca and Y are wide enough to take in part of the neighbours' states, so their weight in the filled states and at the Fermi level can be too high."], "caution": "The crystal's structure or ground state is in some doubt; see the notes after the results.", "values": {"filled_shells": {"Y 4d": {"electrons_per_atom": 2.6, "centre_eV": -1.07, "lower_mark_eV": -2.6, "upper_mark_eV": -0.2}}, "states_at_the_fermi_level_per_eV_per_atom": 0.69, "mean_states_per_eV_per_atom_in_ranges_from_the_fermi_level": {"−1.5 to 0 eV": 0.72, "−0.3 to 0 eV": 0.81, "0 to 0.3 eV": 0.72, "0 to 1.5 eV": 0.68}, "shares_at_the_fermi_level_percent": {"Y 4d": 37, "Ca 3d": 25, "the rest": 38}, "states_at_the_fermi_level_per_eV_per_atom_of_its_element": {"Ca 3d": 0.68, "Y 4d": 1.03}}, "structure": {"cell": {"a": 3.894, "c": 7.761}, "sites": [["Ca", "1a", 0, 0, 0], ["Y", "1b", 0, 0, 0.5], ["Mg", "2h", 0.5, 0.5, 0.2648]], "relaxed_in": "r²SCAN", "starting_structure": "a calculated one from the Alexandria database"}, "ground_state": {"method": "r²SCAN", "program": "our DFT code", "energy_above_hull_meV_per_atom": 13, "magnetic_order": "ferromagnetic", "kind_of_order_is_decided_in_this_method": false}, "notes_on_the_results": {"notes": ["Within 1.5 eV of the Fermi level the density of states, per eV and atom and averaged over about 0.1 eV, is highest (1.07) at +0.55 eV. It stays above half of that from −1.13 to +0.78 eV. Within 1.5 eV of the Fermi level it is lowest (0.38) at +1.05 eV.", "The remaining notes are on the crystal's structure and ground state.", "The magnetic order is undecided, since the lowest states are too close to rank with confidence. DFT often gives a metal weak moments that the real one lacks, so this one's may not be real."]}, "run_times": {"this_property": ["Our DFT code, r²SCAN single point with density of states, 2 runs (4 atoms, 405 k-points, 2,601-point k-mesh for the density of states, spin-polarised): 13 s each on 16 vCPUs (AMD EPYC).", "Of these, the runs added for the analysis of the shells (methods run: r²SCAN) used 3.5 vCPU-minutes.", "Of these, the runs added for the analysis of the Fermi level (methods run: r²SCAN) used 3.5 vCPU-minutes.", "A calculation may also rest on runs that weren't added for it."]}}